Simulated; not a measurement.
{"formula": "LaGaZrO5", "space_group": "C2/c", "property": "electric field gradients and quadrupole couplings", "method": {"name": "r²SCAN", "program": "dft", "known_error": "In our tests on 74 crystals, 83 quadrupole couplings of various elements lay typically 10% from the measured ones, and within 25% four times in five, though small ones can be far off."}, "notes": ["The gradients are for atoms at rest. Vzz is the tensor's principal value of largest size. A coupling is the size of eQVzz/h, for the isotope's tabulated quadrupole moment Q (Stone, IAEA, INDC(NDS)-0833, 2021). A site's number counts its element's sites in the structure's order.", "The remaining notes are on the crystal's structure and ground state.", "The gap in r²SCAN is typically 20 to 30% too narrow, by our tests."], "structure": {"cell": {"a": 6.886, "b": 9.394, "c": 7.479, "beta": 112.22}, "sites": [["La", "4e", 0, 0.3339, 0.25], ["Ga", "4e", 0, 0.6803, 0.25], ["Zr", "4a", 0, 0, 0], ["O", "4e", 0, 0.0851, 0.25], ["O", "8f", 0.111, 0.2068, 0.6109], ["O", "8f", 0.1817, 0.4455, 0.9234]], "relaxed_in": "r²SCAN", "starting_structure": "a calculated one from the Alexandria database"}, "values": {"sites": {"La": {"Vzz_1e21_V_per_m2": 30.0, "asymmetry": 0.33, "isotope": "139La", "quadrupole_coupling_size_MHz": 150, "highest_NQR_line_MHz": 31.7}, "Ga": {"Vzz_1e21_V_per_m2": 3.37, "asymmetry": 0.36, "Vzz_axis": "at 65° to its shortest bond (to O)", "isotope": "69Ga", "quadrupole_coupling_size_MHz": 13.9, "highest_NQR_line_MHz": 7.11}, "Zr": {"Vzz_1e21_V_per_m2": -9.94, "asymmetry": 0.71, "isotope": "91Zr", "quadrupole_coupling_size_MHz": 42.3, "highest_NQR_line_MHz": 11.7}, "O1": {"Vzz_1e21_V_per_m2": -1.41, "asymmetry": 0.75, "isotope": "17O", "quadrupole_coupling_size_MHz": 0.873, "highest_NQR_line_MHz": 0.241}, "O2": {"Vzz_1e21_V_per_m2": 4.88, "asymmetry": 0.29, "isotope": "17O", "quadrupole_coupling_size_MHz": 3.02, "highest_NQR_line_MHz": 0.891}, "O3": {"Vzz_1e21_V_per_m2": 4.63, "asymmetry": 0.24, "isotope": "17O", "quadrupole_coupling_size_MHz": 2.86, "highest_NQR_line_MHz": 0.85}}}, "ground_state": {"method": "r²SCAN", "program": "dft", "energy_above_hull_meV_per_atom": 33, "magnetic_order": "none"}, "notes_on_the_results": {"notes": ["By Löwdin's projections, Ga's p orbital along the axis of Vzz holds 0.43 electrons, and the two across it 0.46 each on average. These counts move charge from anions to cations, so they compare only between sites with like neighbours, and to about 0.03 electron. In our tests an imbalance of under 0.2 electron followed the gradient poorly."]}, "run_times": {"this_property": ["r²SCAN single point with electric field gradients (16 atoms, 180 k-points): 8 s on 16 vCPUs (AMD EPYC).", "r²SCAN single point (16 atoms, 180 k-points): 13 s on 16 vCPUs (AMD EPYC).", "Together these used 5.6 vCPU-minutes."]}}